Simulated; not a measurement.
{"formula": "Sc3Ir4Ga", "space_group": "Pmmm", "property": "optical response and colour of a metal", "method": {"name": "r²SCAN", "program": "dft", "known_error": "In our tests on 21 metals, its reflectance near 633 nm missed the measured one by 4 percentage points in the median, but by 19 to 28 in copper, TiN and AuAl₂, and in an earlier test by 38 in VN."}, "notes": ["The spectrum is that of independent particles, without local fields or spin–orbit coupling. The free electrons' damping isn't calculated, but taken as 0.1 eV. The transitions between bands are smeared by 0.1 eV, and their lifetimes, which would smooth peaks and dips, are left out.", "A reflectance is a flat surface's at normal incidence, and the colour is that of its mirror reflection in daylight. They and ε are means over polarisations. The film is free-standing and has that mean ε, and the sunlight is AM1.5G. The sphere is far smaller than the wavelength, and a value for a range is a mean over photon energy.", "The lowest plasmon is taken as the first energy at which ε₁ rises through zero with an ε₂ under 2, or under 5 if that zero is sharp. The strongest peak of energy loss can lie far higher. Over 8 eV ε₁ often grazes zero, so the plasmon can be many eV wide, and another zero could have counted. Its energy hasn't been tested against measurement."], "values": {"unscreened_plasma_energy_of_free_electrons_eV": 2.0, "least_unscreened_plasma_energy_over_polarisations_eV": 1.44, "polarisation_of_plasmon_and_onset": "along a", "lowest_plasmon_eV": 13.16, "interband_onset_eV": null, "reflectance_percent": {"450 nm": 42, "550 nm": 46, "633 nm": 52, "650 nm": 54}, "permittivity_at_633_nm": {"ε1": -2.5, "ε2": 15}, "interband_ε2": {"0.5 eV": 85, "0.75 eV": 80, "1 eV": 55, "1.25 eV": 42, "1.5 eV": 27, "2 eV": 15, "3 eV": 11, "5 eV": 17}, "plasmonic_quality_−ε1/ε2_at_633_nm": 0.16, "colour_CIELAB": {"L*": 74, "a*": 2, "b*": 6, "C*": 6}, "sunlight_absorbed_by_an_opaque_piece_percent": 42, "daylight_through_a_10_nm_film_percent": 31, "width_of_hyperbolic_range_eV": 0.0, "absorption_of_a_small_sphere_in_water_um2_per_um3": {"400 to 700 nm": 17, "700 to 1350 nm": 4.7}, "mean_interband_ε2_from_800_to_2500_nm": 57}, "structure": {"cell": {"a": 3.222, "b": 4.429, "c": 8.858}, "sites": [["Sc", "1a", 0, 0, 0], ["Sc", "2r", 0, 0.5, 0.2573], ["Ir", "1f", 0.5, 0.5, 0], ["Ir", "1h", 0.5, 0.5, 0.5], ["Ir", "2s", 0.5, 0, 0.2595], ["Ga", "1c", 0, 0, 0.5]], "relaxed_in": "r²SCAN", "starting_structure": "a calculated one from the Alexandria database"}, "ground_state": {"method": "r²SCAN", "program": "dft", "energy_above_hull_meV_per_atom": 26, "magnetic_order": "none"}, "notes_on_the_results": {"notes": ["The free electrons' plasma energy is 2.00 eV (2.7 along a, 1.5 along b and 1.4 along c). The plasmon is given for light polarised along a, where the crystal conducts best. That polarisation's ε₁ first rises through zero at 1.96 eV, but with an ε₂ of 12 that is too damped to count as a plasmon. The lowest zero that is sharp, or has little loss, is the plasmon at 13.16 eV.", "Up to 8 eV, the mean ε₂ of the transitions between bands has a local peak of 17 at 4.8 eV. For light polarised along a, the ε₂ of the transitions between bands is already over 1 at 0.3 eV, the lowest energy that is looked at, so no onset is given. A clear window, in which it stays under 1 just above the plasmon, is looked for only where the plasmon lies under 5 eV.", "At 633 nm, by axis, ε is −0.10 + 12i along a, −3.2 + 16i along b and −4.1 + 17i along c. Depending on the polarisation, it reflects 46% along a, 54% along b and 56% along c, a contrast of 10 points.", "The absorption of a small sphere of it in water has no strong, clear peak between 0.5 and 5 eV. The sphere's plasmon needs ε₁ near −3.5 and a small ε₂.", "From 0.3 eV, the lowest energy that is looked at, to 0.94 eV, ε₁ is negative for one polarisation and positive for another, and that is the widest of several such stretches. But to count as hyperbolic it has to be larger in size than ε₂ in both, and no such range is 0.05 eV wide. Within that stretch it comes nearest at 0.65 eV, where ε is −41 + 71i along a, 49 + 88i along b and 54 + 92i along c.", "The remaining notes are on the crystal's structure and ground state.", "Another structure of this formula, one built by analogy with a form of Sc₃Rh₄Ga, in space group R-3m, lies 11 meV per atom below the crystal."]}, "run_times": {"this_property": ["r²SCAN single point with independent-particle optics (8 atoms, 448 k-points, 74 empty bands): 36 min on 4 vCPUs (AMD EPYC)."]}}